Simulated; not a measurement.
{"formula": "FeRu3Ga2", "space_group": "P4/mmm", "property": "electric field gradients and quadrupole couplings", "method": {"name": "r²SCAN", "program": "dft", "known_error": "In our tests on 74 crystals, none a known magnet or with a U, 83 quadrupole couplings lay typically 10% from the measured ones, but small ones can be far off, and in four salts with nearly degenerate d orbitals Fe's Mössbauer splittings were mostly 1.6 to 3 times too large."}, "notes": ["The gradients are for atoms at rest. Vzz is the tensor's principal value of largest size. A coupling is the size of eQVzz/h, for the isotope's tabulated quadrupole moment Q (Stone, IAEA, INDC(NDS)-0833, 2021). A site's number counts its element's sites in the structure's order.", "The gradients are those of the magnetic state, whose order, uneven filling of the orbitals or slight distortion can give a site a gradient or an asymmetry that the structure's symmetry forbids. Where it makes a site's atoms differ, the largest is given. An NQR line leaves out the hyperfine field of that order, which would split it.", "The remaining notes are on the crystal's structure and ground state.", "r²SCAN puts the magnetic metals Cr, Fe and Co too low in energy beside many of their compounds, so one that has been made can seem unstable, most of all where that element is among its competing phases.", "r²SCAN can give a metal moments that are too large, or that the real one lacks, and can choose the wrong order."], "caution": "Some of these results are doubtful; see the notes after them.", "values": {"sites": {"Fe": {"Vzz_1e21_V_per_m2": 1.38, "asymmetry": 0.39}, "Ru1": {"Vzz_1e21_V_per_m2": null}, "Ru2": {"Vzz_1e21_V_per_m2": -2.81, "asymmetry": 0.29, "isotope": "101Ru", "quadrupole_coupling_size_MHz": 31.3, "highest_NQR_line_MHz": 9.23}, "Ga": {"Vzz_1e21_V_per_m2": -0.97, "asymmetry": 0.01, "Vzz_axis": "along c", "isotope": "69Ga", "quadrupole_coupling_size_MHz": 4.03, "highest_NQR_line_MHz": 2.02}}}, "structure": {"cell": {"a": 2.985, "c": 8.945}, "sites": [["Fe", "1a", 0, 0, 0], ["Ru", "1d", 0.5, 0.5, 0.5], ["Ru", "2h", 0.5, 0.5, 0.163], ["Ga", "2g", 0, 0, 0.3333]], "relaxed_in": "r²SCAN", "starting_structure": "a calculated one from the Alexandria database"}, "ground_state": {"method": "r²SCAN", "program": "dft", "energy_above_hull_meV_per_atom": 34, "magnetic_order": "antiferromagnetic"}, "notes_on_the_results": {"notes": ["In 10²¹ V/m², Vzz comes out as +0.23 (asymmetry 0.47) at Ru1. That isn't given as a value, since it changes much with the k-points.", "Among the atoms of Ga, Vzz lies along 2 different directions.", "By Löwdin's projections, Ga's p orbital along the axis of Vzz holds 0.79 electrons, and the two across it 0.73 each on average. These counts move charge from anions to cations, so they compare only between sites with like neighbours, and to about 0.03 electron. In our tests an imbalance of under 0.2 electron followed the gradient poorly.", "At Fe and Ru2, a coarser mesh of k-points may change the gradient by up to a quarter, or by 0.04 × 10²¹ V/m² where it is small."]}, "run_times": {"this_property": ["r²SCAN single point with electric field gradients, 2 runs (24 atoms, spin-polarised): 90 s (300 k-points) and 2.4 min (576 k-points) on 16 vCPUs (Intel Xeon).", "r²SCAN single point (24 atoms, 300 k-points, spin-polarised): 1.8 min on 16 vCPUs (Intel Xeon).", "Together these used 91 vCPU-minutes."]}}